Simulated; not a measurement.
{"formula": "BaBi2O5", "space_group": "Cmcm", "property": "optical response and colour of a metal", "method": {"name": "r²SCAN", "program": "dft", "known_error": "In our tests on 21 metals, its reflectance near 633 nm missed the measured one by 4 percentage points in the median, but by 19 to 28 in copper, TiN and AuAl₂, and in an earlier test by 38 in VN."}, "notes": ["The spectrum is that of independent particles, without local fields or spin–orbit coupling. The free electrons' damping isn't calculated, but taken as 0.1 eV. The transitions between bands are smeared by 0.1 eV, and their lifetimes, which would smooth peaks and dips, are left out.", "A reflectance is a flat surface's at normal incidence, and the colour is that of its mirror reflection in daylight. They and ε are means over polarisations. The film is free-standing and has that mean ε, and the sunlight is AM1.5G. The sphere is far smaller than the wavelength, and a value for a range is a mean over photon energy."], "caution": "Some of these results are doubtful; see the notes after them.", "values": {"unscreened_plasma_energy_of_free_electrons_eV": null, "polarisation_of_plasmon_and_onset": "none, as they are those of the mean ε", "lowest_plasmon_eV": null, "interband_onset_eV": null, "reflectance_percent": {"450 nm": 17, "550 nm": 18, "633 nm": 31, "650 nm": 32}, "permittivity_at_633_nm": {"ε1": 1.7, "ε2": 0.8}, "interband_ε2": {"0.5 eV": 12, "0.75 eV": 10, "1 eV": 11, "1.25 eV": 13, "1.5 eV": 4.5, "2 eV": 0.73, "3 eV": 2.6, "5 eV": 2.3}, "colour_CIELAB": {"L*": 53, "a*": 15, "b*": 9, "C*": 18}, "sunlight_absorbed_by_an_opaque_piece_percent": 73, "daylight_through_a_10_nm_film_percent": 87, "width_of_hyperbolic_range_eV": 0.62, "absorption_of_a_small_sphere_in_water_um2_per_um3": {"400 to 700 nm": 15, "700 to 1350 nm": 6.3}, "mean_interband_ε2_from_800_to_2500_nm": 10}, "structure": {"cell": {"a": 4.299, "b": 11.765, "c": 11.184}, "sites": [["Ba", "4c", 0, 0.0956, 0.25], ["Bi", "8f", 0, 0.3629, 0.0569], ["O", "4c", 0, 0.3268, 0.25], ["O", "8f", 0, 0.1778, 0.5104], ["O", "8f", 0, 0.4522, 0.611]], "relaxed_in": "r²SCAN", "starting_structure": "a calculated one from the Alexandria database"}, "ground_state": {"method": "r²SCAN", "program": "dft", "energy_above_hull_meV_per_atom": 79, "magnetic_order": "none"}, "notes_on_the_results": {"notes": ["In this method it is a semimetal, whose few free carriers depend on how the Fermi level is smeared. Their plasma energy comes out about 0.6 eV (0.3 along a, 0.4 along b and 1.0 along c), which is too rough to count as a value, and the plasmon gets none either.", "Up to 8 eV, the mean ε₂ of the transitions between bands has local peaks of 14 at 1.2 eV, 2.6 at 3.0 eV, 3.2 at 4.3 eV and 5.0 at 6.5 eV. It is already over 1 at 0.3 eV, the lowest energy that is looked at, so no onset is given. But it falls under 1 higher up. Counting only energies below 5 eV, it stays there longest from 1.89 eV, and that stretch ends at 2.25 eV.", "At 633 nm, by axis, ε is 4.8 + 0.25i along a, 4.2 + 0.19i along b and −3.8 + 2.0i along c. Depending on the polarisation, it reflects 14% along a, 12% along b and 69% along c, a contrast of 57 points.", "Between 0.5 and 5 eV, a small sphere of it in water absorbs with its most prominent peak at 1.99 eV, where its cross-section for each volume is 38 μm² per μm³ and ε is −3.2 + 1.8i for the polarisation that absorbs most. The sphere's plasmon needs ε₁ near −3.5 and a small ε₂.", "From 1.48 eV to 2.10 eV the crystal is hyperbolic: ε₁ is negative for one polarisation and positive for another, and in both larger in size than ε₂. The loss matters least at 1.88 eV, where ε is 4.6 + 0.28i along a, 3.9 + 0.25i along b and −5.3 + 2.6i along c. Its lower end is set by the negative ε₁, and just beyond it ε is −12 + 12i along c. Its upper end is set by the negative ε₁, and just beyond it ε is −1.5 + 1.6i along c.", "The remaining notes are on the crystal's structure and ground state.", "Learned potentials relaxed some other structures of this formula and put them higher, and DFT didn't calculate them, so one may still be lower.", "The ground state's bands, in r²SCAN, touch or overlap only slightly, and that functional can close a real gap."]}, "run_times": {"this_property": ["r²SCAN single point with independent-particle optics (16 atoms, 240 k-points, 93 empty bands): 26 min on 16 vCPUs (AMD EPYC)."]}}